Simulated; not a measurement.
{"material": "amorphous La₀.₈Ta₀.₂O₁.₇ on InGaAs₂", "family": "amorphous insulators on silicon, germanium and other cubic channels", "design": {"channel": "InGaAs2", "host": "La", "guest": "Ta", "share": 0.2, "nitrogen": 0}, "what": "one cell of amorphous La₀.₈Ta₀.₂O₁.₇", "formula": "La27Ta7O58", "method": "Quenched from the melt with the learned potential PET-MAD, which also gave the vibrations, and relaxed with its cell in r²SCAN (our DFT code). The gap with vibrations is from one snapshot, so its difference from the gap at rest is noisy. A gap is at Γ. It passes over one filled level for every 20 anions, and up to as many empty ones that are spread over fewer than ten atoms. The optical permittivity is from r²SCAN in VASP.", "check_against_measurements": {"summary": "This method failed its check, against internal photoemission from one group on 12 channels and photoemission from seven groups on silicon. Between channels, a change in the insulator's conduction edge over the channel's valence edge was 0.68 eV off (root mean square), where 0.5 was allowed and predicting no change gives 0.70. A change of insulator was 0.69 eV off for electrons, against 0.64, and 0.87 for holes, against 0.92. Without silica, both were about twice as far off as predicting no change. Against internal photoemission, the conduction edges of insulators other than silica lay 0.5 eV too low on silicon, on average, and 0.5 eV too high on germanium. Barriers for holes were 0.7 eV too high on average, and Al₂O₃'s and HfO₂'s on silicon 0.9 to 2.3 eV too high. Nine of the alloy channels weren't compared, SiGe among them. The channel's gap, which the barrier for electrons subtracts, is unchecked, as are the density, the permittivity and the bonds.", "properties": {}}, "caveats": ["By our own rule, a cell is partly crystallised if its cations' strongest Bragg peak is over half a perfect crystal's. Glassy ones have 0.15 to 0.4 of it, and some lie between.", "The hybrid's gaps of these glasses can miss those of real films by about 2 eV either way. Silica's is 9.9 eV against a measured 8.9 (Afanas'ev and Stesmans, 2000)."], "quench_ps": 13.8, "partly_crystallised": true, "density_g_cm3": 6.785, "optical_permittivity_zz": 4.245, "gap_ev": {"r2scan": 4.147, "hse06": 5.19, "dielectric_dependent_pbe0": 5.811, "dielectric_dependent_pbe0_with_vibrations": 5.729}, "cations": {"La": {"anions_around": 7.185, "median_bond_angstrom": 2.492}, "Ta": {"anions_around": 5.286, "median_bond_angstrom": 1.961}}, "largest_force_left_ev_angstrom": 0.019, "structure_from_learned_potential": {"lattice_angstrom": [[11.307, 0.0, 0.0], [0.0, 11.307, 0.0], [0.0, 0.0, 11.307]], "sites_fractional": [["O", 0.0228, 0.9749, 0.7691], ["La", 0.9328, 0.3988, 0.6542], ["O", 0.1677, 0.4267, 0.2742], ["O", 0.3359, 0.9182, 0.8349], ["O", 0.588, 0.7397, 0.8399], ["O", 0.8189, 0.6052, 0.1876], ["O", 0.63, 0.2685, 0.3011], ["La", 0.1248, 0.1892, 0.3931], ["La", 0.5497, 0.7544, 0.0577], ["La", 0.0154, 0.7156, 0.6874], ["O", 0.9453, 0.5424, 0.8022], ["O", 0.5714, 0.5307, 0.4525], ["O", 0.7828, 0.7646, 0.0202], ["La", 0.3165, 0.2965, 0.682], ["O", 0.814, 0.1093, 0.0258], ["O", 0.9937, 0.8716, 0.0476], ["O", 0.6941, 0.049, 0.504], ["La", 0.9446, 0.0242, 0.2042], ["O", 0.2873, 0.1873, 0.2601], ["La", 0.7451, 0.5926, 0.8576], ["Ta", 0.4028, 0.0639, 0.8991], ["O", 0.2624, 0.6095, 0.4025], ["O", 0.7426, 0.9967, 0.737], ["O", 0.8004, 0.4405, 0.3511], ["O", 0.112, 0.8643, 0.5627], ["La", 0.1274, 0.7955, 0.3687], ["O", 0.2564, 0.352, 0.4857], ["O", 0.4865, 0.3303, 0.136], ["La", 0.9103, 0.9771, 0.5693], ["O", 0.1876, 0.1217, 0.6448], ["La", 0.3965, 0.6671, 0.7834], ["La", 0.4603, 0.3963, 0.944], ["La", 0.1327, 0.5011, 0.8857], ["O", 0.7355, 0.3231, 0.5932], ["O", 0.1018, 0.5318, 0.601], ["O", 0.3219, 0.4687, 0.791], ["La", 0.303, 0.9358, 0.618], ["O", 0.5278, 0.8729, 0.2523], ["La", 0.6629, 0.8207, 0.6609], ["O", 0.9214, 0.8075, 0.2674], ["O", 0.8713, 0.7832, 0.5411], ["La", 0.967, 0.4379, 0.2191], ["O", 0.7827, 0.332, 0.0967], ["O", 0.0133, 0.3573, 0.4509], ["Ta", 0.1477, 0.4869, 0.443], ["O", 0.4873, 0.0755, 0.3681], ["La", 0.8542, 0.9348, 0.8987], ["O", 0.8121, 0.3052, 0.8414], ["O", 0.0106, 0.3712, 0.0132], ["O", 0.6081, 0.5396, 0.0071], ["O", 0.9384, 0.0894, 0.4082], ["La", 0.2852, 0.582, 0.1707], ["La", 0.3373, 0.9802, 0.2343], ["O", 0.1046, 0.3145, 0.7643], ["O", 0.4449, 0.0877, 0.7255], ["O", 0.0131, 0.2206, 0.2068], ["O", 0.2665, 0.4284, 0.0319], ["La", 0.4367, 0.2865, 0.3564], ["O", 0.129, 0.9933, 0.2887], ["O", 0.5069, 0.3177, 0.5772], ["O", 0.0206, 0.5932, 0.3763], ["La", 0.1995, 0.8371, 0.9813], ["O", 0.6461, 0.8175, 0.4417], ["Ta", 0.884, 0.2638, 0.9806], ["O", 0.7613, 0.5552, 0.6124], ["La", 0.1919, 0.239, 0.0741], ["Ta", 0.0633, 0.1445, 0.7596], ["O", 0.5651, 0.499, 0.7402], ["La", 0.8105, 0.6475, 0.4086], ["O", 0.4525, 0.7783, 0.6165], ["La", 0.6409, 0.4688, 0.2051], ["La", 0.6413, 0.1692, 0.7156], ["O", 0.0453, 0.6287, 0.0831], ["O", 0.2765, 0.0369, 0.0284], ["La", 0.6221, 0.1608, 0.1069], ["O", 0.4856, 0.6169, 0.2192], ["O", 0.9375, 0.1764, 0.6612], ["O", 0.7277, 0.0333, 0.2574], ["O", 0.8347, 0.7686, 0.7796], ["O", 0.1774, 0.7042, 0.8196], ["Ta", 0.621, 0.4529, 0.5909], ["O", 0.0219, 0.1526, 0.9287], ["O", 0.5482, 0.2003, 0.9069], ["O", 0.3675, 0.6898, 0.9909], ["La", 0.7936, 0.2425, 0.4066], ["Ta", 0.6203, 0.973, 0.3675], ["La", 0.4556, 0.7171, 0.4054], ["O", 0.3131, 0.2125, 0.8887], ["O", 0.3209, 0.8758, 0.4208], ["O", 0.5106, 0.9944, 0.0124], ["O", 0.2452, 0.7882, 0.1849], ["Ta", 0.9154, 0.7282, 0.1201]]}, "structure_after_r2scan": {"lattice_angstrom": [[11.371, -0.015, 0.158], [-0.015, 11.27, -0.114], [0.158, -0.114, 11.357]], "sites_fractional": [["O", 0.0147, 0.9698, 0.7333], ["La", 0.9297, 0.4034, 0.6492], ["O", 0.1708, 0.4185, 0.2688], ["O", 0.328, 0.9147, 0.8423], ["O", 0.5727, 0.7492, 0.8468], ["O", 0.8163, 0.6074, 0.1876], ["O", 0.6288, 0.2755, 0.2988], ["La", 0.1185, 0.1827, 0.4009], ["La", 0.5495, 0.7489, 0.0609], ["La", 0.023, 0.7229, 0.6917], ["O", 0.9387, 0.5494, 0.8022], ["O", 0.5682, 0.5307, 0.4504], ["O", 0.7899, 0.7598, 0.0062], ["La", 0.3075, 0.3068, 0.6791], ["O", 0.8104, 0.1038, 0.0273], ["O", 0.9957, 0.8704, 0.0425], ["O", 0.6814, 0.0681, 0.5121], ["La", 0.9468, 0.0169, 0.2093], ["O", 0.2874, 0.1841, 0.268], ["La", 0.7382, 0.6076, 0.8399], ["Ta", 0.4052, 0.0575, 0.9048], ["O", 0.2674, 0.6034, 0.3993], ["O", 0.7475, 0.0244, 0.7519], ["O", 0.8029, 0.4447, 0.3497], ["O", 0.1726, 0.8068, 0.5868], ["La", 0.129, 0.7923, 0.3847], ["O", 0.2532, 0.3529, 0.4843], ["O", 0.48, 0.3391, 0.1404], ["La", 0.8691, 0.9722, 0.5672], ["O", 0.1914, 0.1227, 0.6302], ["La", 0.3816, 0.6692, 0.7861], ["La", 0.4592, 0.4021, 0.9483], ["La", 0.1219, 0.4974, 0.8917], ["O", 0.7335, 0.3281, 0.5895], ["O", 0.0935, 0.5349, 0.5921], ["O", 0.3155, 0.4712, 0.7924], ["La", 0.3094, 0.9376, 0.6201], ["O", 0.5403, 0.8678, 0.2656], ["La", 0.621, 0.8629, 0.69], ["O", 0.9196, 0.8064, 0.2589], ["O", 0.9412, 0.788, 0.5079], ["La", 0.9673, 0.4357, 0.2163], ["O", 0.7814, 0.3283, 0.0952], ["O", 0.011, 0.3586, 0.4462], ["Ta", 0.1464, 0.4849, 0.4364], ["O", 0.4902, 0.0816, 0.3647], ["La", 0.865, 0.9397, 0.8919], ["O", 0.8103, 0.304, 0.8394], ["O", 0.0105, 0.3551, 0.0122], ["O", 0.6112, 0.542, 0.0031], ["O", 0.9295, 0.081, 0.4106], ["La", 0.2883, 0.5781, 0.1742], ["La", 0.3411, 0.9788, 0.2402], ["O", 0.097, 0.3117, 0.7558], ["O", 0.4845, 0.0435, 0.7422], ["O", 0.0165, 0.2134, 0.2108], ["O", 0.2629, 0.4245, 0.0291], ["La", 0.4336, 0.2921, 0.3582], ["O", 0.1293, 0.9878, 0.3004], ["O", 0.5022, 0.3232, 0.5804], ["O", 0.0275, 0.5898, 0.3622], ["La", 0.2012, 0.8325, 0.9959], ["O", 0.6653, 0.8344, 0.4631], ["Ta", 0.8795, 0.2562, 0.975], ["O", 0.7628, 0.5575, 0.6048], ["La", 0.1972, 0.2383, 0.0858], ["Ta", 0.056, 0.1414, 0.7372], ["O", 0.5654, 0.5034, 0.739], ["La", 0.8225, 0.6552, 0.4117], ["O", 0.4495, 0.7748, 0.6189], ["La", 0.6445, 0.4716, 0.2047], ["La", 0.6431, 0.1866, 0.7259], ["O", 0.0438, 0.6221, 0.0794], ["O", 0.2758, 0.04, 0.0377], ["La", 0.6196, 0.1619, 0.1105], ["O", 0.4869, 0.6181, 0.2206], ["O", 0.9382, 0.1775, 0.6374], ["O", 0.7303, 0.0402, 0.2654], ["O", 0.8147, 0.7895, 0.7479], ["O", 0.1692, 0.6975, 0.8385], ["Ta", 0.6203, 0.4576, 0.5871], ["O", 0.004, 0.138, 0.9035], ["O", 0.5434, 0.2032, 0.9179], ["O", 0.369, 0.6801, 0.9949], ["La", 0.7912, 0.2427, 0.4025], ["Ta", 0.6212, 0.9783, 0.3726], ["La", 0.4595, 0.7173, 0.4102], ["O", 0.3171, 0.2002, 0.8745], ["O", 0.3314, 0.8814, 0.4214], ["O", 0.504, 0.9937, 0.0265], ["O", 0.2488, 0.7843, 0.1914], ["Ta", 0.9142, 0.7244, 0.1128]]}, "run_times": ["r²SCAN and HSE06 on the channel's crystal in our DFT code (8 atoms): 279 s on 16 vCPUs (AMD EPYC).", "melt, quench and vibrations of the glass with PET-MAD, 6 runs (92 atoms): 777 to 932 s each on 4 vCPUs (Intel Xeon).", "r²SCAN relaxation of the glass in our DFT code, 6 runs (92 atoms): 192 to 1,017 s each on 16 vCPUs (AMD EPYC, Intel Xeon).", "levels of the glass in our DFT code, once with HSE06 and twice with dielectric-dependent PBE0, 6 runs (92 atoms): 218 to 322 s each on 16 vCPUs (AMD EPYC).", "melt and quench of the insulator on the channel with PET-MAD, 10 runs (224 atoms): 436 to 1,439 s each on 16 vCPUs (AMD EPYC, Intel Xeon).", "r²SCAN relaxation of the stack in our DFT code, 10 runs (224 atoms): 288 to 660 s each on 16 vCPUs (AMD EPYC, Intel Xeon)."]}